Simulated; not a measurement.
{"formula": "Cu12Sb4S13", "space_group": "I-43m", "property": "relaxed structure and ground state", "method": {"name": "BLYP", "program": "dft", "in_general": "The crystal is relaxed with density functional theory in a plane-wave PAW code, using BLYP, a GGA functional, with spin. DFT starts from a learned potential's guess (PET-MAD or PET-OMat) where that lies near the starting structure, and from the starting structure too where the guess goes far. A few collinear magnetic orders are tried wherever a moment survives, and the relaxation keeps the starting symmetry unless such an order lowers it. All this is at 0 K, for perfectly ordered crystals, without zero-point energy, spin–orbit coupling, a Hubbard U or long-range dispersion forces.", "caveats": ["The ground state's runs didn't search the filling of the open d or f shell, so a state of lower energy, perhaps with a gap, may have been missed."]}, "values": {"volume_Å3_per_atom": 21.0, "density_g_per_cm3": 4.54, "formation_energy_eV_per_atom": -0.258, "band_gap_eV": 0.0, "magnetic_order": "ferromagnetic", "net_spin_moment_μB_per_formula_unit": 1.62, "largest_atomic_spin_moment_μB": 0.12}, "structure": {"cell": {"a": 10.679}, "sites": [["Cu", "12d", 0.25, 0.5, 0], ["Cu", "12e", 0.2248, 0, 0], ["Sb", "8c", 0.2328, 0.2328, 0.2328], ["S", "2a", 0, 0, 0], ["S", "24g", 0.1161, 0.1161, 0.6346]], "relaxed_in": "BLYP", "starting_structure": "a measured one from the Crystallography Open Database", "before_relaxation": {"space_group": "I-43m", "cell": {"a": 10.329}, "sites": [["Cu", "12d", 0.25, 0.5, 0], ["Cu", "12e", 0.2178, 0, 0], ["Sb", "8c", 0.2313, 0.2313, 0.2313], ["S", "2a", 0, 0, 0], ["S", "24g", 0.116, 0.116, 0.6369]]}}, "measured": ["Measured at 295 K: a = 10.329 Å (Pfitzner et al., Acta Crystallographica B, 1997; COD 2101864). The relaxed volume is 10.5% larger. In the measured cell, the relaxed fractional coordinates put every atom within 0.08 Å of its measured place."], "notes_on_the_results": {"notes": ["Relaxed Cu₁₂Sb₄S₁₃: space group I-43m, 29 atoms in the primitive cell, 21.00 Å³ per atom, 4.54 g/cm³", "Neighbours: Cu1 has 4 S at 2.38 Å [CuS₄ tetrahedron]. Cu2 has 3 S (2 at 2.31 and 1 at 2.40 Å) [distorted CuS₃ trigonal plane]. Sb has 3 S at 2.51 Å [SbS₃ trigonal pyramid]. S1 has 6 Cu at 2.40 Å. S2 has 3 Cu (1 at 2.31 and 2 at 2.38 Å) and 1 Sb at 2.51 Å. The shortest Cu–Cu distance is 3.40 Å and Cu–Sb 3.52 Å.", "Formation energy: −0.258 eV per atom, from fcc Cu (space group Fm-3m), rhombohedral Sb (space group R-3m) and orthorhombic S₈ (space group Fddd).", "Magnetism: undecided, since the lowest states are too close to rank with confidence. One has no moments, and the results here are for another, which is ferromagnetic, with a net moment of 1.62 μB per formula unit (μ₀M = 0.031 T). The moments within atomic spheres, whose radii are about 0.4 of each atom's shortest bond and so grow with it, are Cu1 0.12, Cu2 0.04, S2 0.04 μB. DFT often gives a metal weak moments that the real one lacks, so these may not be real.", "This is the lowest state found from eight collinear starts. With the full k-points, and relaxed only where that promised a gain, the best other state, which has no moments, lies 2.0 meV per magnetic atom higher. The atoms that count as magnetic here are half of the Cu.", "Band gap (BLYP): none, so it is a metal. Its Fermi level lies about 0.1 eV below a gap of about 1.2 eV, with 2 holes between them for every 29 atoms. The density of states at the Fermi level, averaged over about 0.1 eV, is 0.82 per eV per atom. Its spin polarisation is 33%, in favour of the minority spin. It is on the verge of being a half-metal, and isn't counted as one: the majority spin has a gap of 1.27 eV, with the Fermi level within 0.05 eV of its lower edge."]}, "run_times": {"this_calculation": ["BLYP single point, 6 runs (29 atoms): from 67 s (4×4×4 k-mesh, light settings) to 3.5 min (4×4×4 k-mesh, spin-polarised, light settings) on 4 vCPUs, summing to 12 min.", "BLYP single point, 8 runs (spin-polarised): from 35 s to 8.0 min (both of those: 29 atoms, 4×4×4 k-mesh, light settings) on 16 vCPUs, summing to 21 min.", "BLYP relaxation (29 atoms, 5×5×5 k-mesh, 7 steps): 1.7 min on 16 vCPUs (AMD EPYC).", "BLYP single point with band energies, 2 runs (29 atoms, 6×6×6 k-mesh, spin-polarised): 49 s (bands at 10 k-points) and 96 s (bands at 32 k-points) on 16 vCPUs (AMD EPYC).", "Together these used 7.4 vCPU-hours."]}}